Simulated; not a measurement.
{"formula": "ScNi2", "space_group": "Fd-3m", "property": "Raman spectrum", "method": {"name": "harmonic modes at Γ, from force constants by perturbation theory in r²SCAN", "program": "The DFT code, with our own scripts for the modes and their symmetries", "known_error": "In our tests on 8 metals, half of 23 measured Raman lines were met within 2.1%, but three were 13 to 15% off."}, "notes": ["The lines' areas aren't calculated.", "The k-points can move a metal's low modes far: in our tests a denser mesh raised one by half in one metal, and made a large imaginary one real in another."], "caution": "Some of these results are doubtful; see the notes after them.", "structure": {"origin_choice": 2, "cell": {"a": 6.848}, "sites": [["Sc", "8a", 0.125, 0.125, 0.125], ["Ni", "16d", 0.5, 0.5, 0.5]], "relaxed_in": "r²SCAN", "starting_structure": "a measured one from the Crystallography Open Database"}, "values": {"lines_allowed_by_symmetry": 1, "strongest_line_cm-1": 248, "strongest_line_percent_of_area": null, "strongest_line_efficiency_1e-9_per_cm_per_sr": null, "total_efficiency_1e-9_per_cm_per_sr": null, "lines": [{"frequency_cm-1": 248, "symmetry": "T2g", "kinetic_energy_and_motion": "Sc 100%"}], "optical_modes_by_where_symmetry_allows_them": {"Raman": "T2g", "infrared": "2T1u", "neither Raman nor infrared": "A2u + Eu + T2u"}}, "ground_state": {"method": "r²SCAN", "program": "dft", "energy_above_hull_meV_per_atom": 0, "magnetic_order": "none"}, "notes_on_the_results": {"notes": ["In r²SCAN the crystal has no gap, so any laser would be in resonance.", "A separate calculation of its harmonic spectrum, by frozen waves, found no imaginary mode at its own wavevectors."]}, "run_times": {"this_property": ["r²SCAN DFPT Γ-point phonons with their ground state (6 atoms, 10×10×10 k-mesh): 2.5 min on 16 vCPUs (AMD EPYC)."]}}